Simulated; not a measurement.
{"formula": "Hf2NiGe2", "space_group": "C2/m", "property": "band gap", "method": {"name": "HSE06, without phonons or spin–orbit coupling", "program": "dft", "known_error": "In our tests HSE06 closed several narrow gaps, of up to 0.3 eV, and an optical one of 0.75 eV. A zero can also be false where the real crystal has a lower symmetry."}, "values": {"band_gap_eV": 0.0}, "structure": {"cell": {"a": 9.787, "b": 3.917, "c": 9.6, "beta": 117.41}, "sites": [["Hf", "4i", 0.0035, 0, 0.1744], ["Hf", "4i", 0.1865, 0, 0.606], ["Ni", "4i", 0.2844, 0, 0.1585], ["Ge", "4i", 0.349, 0, 0.9387], ["Ge", "4i", 0.471, 0, 0.6186]], "relaxed_in": "r²SCAN", "starting_structure": "a calculated one from the Alexandria database"}, "ground_state": {"method": "r²SCAN", "program": "dft", "energy_above_hull_meV_per_atom": 24, "band_gap_eV": 0.0, "band_gap_with_spin_orbit_eV": 0.0, "magnetic_order": "none"}, "run_times": {"this_property": ["HSE06 single point with band energies (10 atoms, 120 k-points, bands at 8 k-points): 40 s on 16 vCPUs (AMD EPYC)."]}}